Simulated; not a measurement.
{"title": "A matched pair for the selective deposition of Al: AlH₃(NMe₃), with aniline as the inhibitor, on TiN(100) and on SiO₂", "precursor": "AlH₃(NMe₃) [trihydrido(trimethylamine)aluminium]", "inhibitor": "aniline", "co-reactant": "H₂ [hydrogen]", "series": ["Selective deposition: each precursor, after aniline, on two surfaces. The first is bare TiN(100), and the second is amorphous SiO₂ with 4.1 OH per nm²"], "method": "Plane-wave PAW DFT, on periodic slabs. Learned potentials quenched any glass and proposed the poses and paths, and r²SCAN+rVV10 refined the lowest, so it gives the structures, bond lengths and charges. The other functionals' energies are single points on those structures, with hybrids only where the slab has a gap. A lower pose or path may exist, and only a few sorts of first reaction were searched. On a layer those were up to three sorts at what is left of the surface, and one attack on the inhibitor.", "known_errors": "Such calculations failed our test of whether they predict a measured selectivity. A kinetic rule, which we fixed beforehand, turned their energies into a call of growth on one surface, on the other, or with no selectivity. It was right for 22 of 50 published cases (44%), where always saying “no selectivity” is right for 25. Of the 25 selective cases it got 6 and had 3 backwards, and it called 9 of the other 25 selective. Where all the functionals agreed it was right for 19 of 38. On 24 further cases it got 11, as does that same guess. This tests the slabs, the energies and that rule together, and says nothing of any one energy's accuracy. The simpler comparisons of rates that are given here weren't tested themselves, and neither they nor the methods' agreement should be read as a forecast of whether or where a film grows. Each surface is one small, ideal patch, which is taken to stay as it is. A rate is that of the most reactive site that was found, however scarce, so a face with few such sites can seem as reactive as one with many. Steps, grain boundaries, dirt, later reactions, the precursor's decomposition in the gas and the growth of nuclei are left out, so a ratio of first steps' rates isn't a film's selectivity. This method's transition states missed our check against measurements: r²SCAN+rVV10 put 18 of 19, mostly of small molecules on silicon and metals, lower against the gas than experiments do, and was off by 0.38 eV on average (76% of their mean size, or 3.7 decades in a rate at 250 °C), and rev-vdW-DF2 by 0.30 eV (59%). A second check judged r²SCAN+rVV10's mean errors by pass marks that we fixed beforehand. Its measurements are mostly of small molecules, and its desorptions mostly of weakly bound ones, near 200 K. The 55 free-energy barriers to desorption from metals were 22% off, mostly too high, which passes, but is no better than guessing one value for all (rev-vdW-DF2 was 30% off, mostly too low, and misses). Without Au and Ag r²SCAN+rVV10's error is 32%, which would miss. The 31 on bare oxides and graphite were 18% off, which passes (rev-vdW-DF2 was 29% off, and misses). The 20 prefactors of desorption were 1.5 decades off, mostly too high, which only just passes, but is no better than guessing one value for all. The 16 free-energy barriers to a first reaction on metals were 26% off, mostly too low, which misses (rev-vdW-DF2 was 26% off, mostly too low, and misses). The 14 free-energy barriers to a layer's decomposition on metals were 51% off, mostly too high, which misses, and is no better than guessing one value for all (rev-vdW-DF2 was 50% off, and misses). The worst was four times too high, in a perfect layer that left its fragments no free site, and 3 more layers gave no value. The 10 chances that a precursor reacts at a collision were 4.2 decades off, too high in 8, which misses, and is no better than guessing one value for all (rev-vdW-DF2 was 4.0 decades off, too high in 8, and misses). About half of those references are our estimates from the dose that saturates a face, whereas the calculation is for its best site. The 12 chances that H₂ or CH₄ reacts at a collision with a metal were 1.6 decades off, too high in 12, which passes (rev-vdW-DF2 was 1.0 decades off, too high in 10, and passes). The 43 full layers' densities were 27% off, which misses. On metals the outcome was right for 42 of 43 molecules that react on heating, and 18 of 27 that leave whole, which misses. Another 5 of its slowest cases hadn't ended. No rate was checked for a precursor of Mo, Ru or Hf, on a native oxide, or for any precursor on a layer. The SiO₂ slab isn't in its lowest form. The values here count from the slab as it was prepared, unless they say otherwise.", "definitions": "Energies are electronic ones, in eV, with no zero-point term. A binding energy, a top and a reaction energy count from the surface and the molecule apart, and are negative where they lie lower. A reaction's top is its highest saddle, or what stands in for one, and its products may lie higher still. Its barrier is that top above the whole molecule's bound state, as it's given. No barrier was searched between that state and the gas or a path's start, so the desorption barrier is taken as the binding's size. A reaction's values are those of the site where its path was followed, and its product may lie lower at another. A table of the fastest reaction's rates takes each method's own fastest at each temperature. But on a layer each reaction's way in from the gas was followed too, and gives the top where it's the harder step. A layer's loss counts from the intact layer, with any co-reactant apart. It's that of one of the better-held molecules, so a weaker one may go sooner, and the last ones later. A method that has no value for it is given r²SCAN+rVV10's in the fates. Those and the uptakes are a freshly dosed layer's, before any co-reactant. A star marks what is bound to the surface, and ·H a molecule or ligand that has taken up a hydrogen.", "rates": {"about": "Rates are by transition-state theory, from each named method's energies on r²SCAN+rVV10's structures, with a value for each temperature. The spread is the range of the methods' logarithms. rev-vdW-DF2 and optB88-vdW are close kin, so their agreement shows little. Gases are ideal, with their translation, rigid rotation, symmetry number and spin. Calculated vibrations are r²SCAN+rVV10's harmonic ones, of the whole molecule and of the surface's light atoms that it engages. A small imaginary one counts as real, and any under 50 cm⁻¹ is raised to that. Estimated vibrations come from a rule of ours, which turns a gas's rigid motions into soft vibrations and is fitted to calculated ones, so their prefactors are only typical ones. On 919 calculated states, most of them outside that fit, it misses the free energy's thermal part by 12% on average (about 13-fold in a rate at 280 °C), and by far more with bulky ligands, so it's shifted to match a like calculated state where there is one. For a bulky precursor that is bonded or reacting on an insulator's layer, that shift instead comes from fits of ours to how tightly its structure is held, made on about 4,000 calculated states. With each face left out in turn, they miss those states' thermal part by 5% on average (about threefold in a rate at 250 °C). They're less sure in the most crowded states, and at a top that is no saddle. On a conductor's layer the same fits are used, and are less sure, since they were made on insulators. They're corrected there by half of their mean miss on the clean face, for that precursor or else for others. Every site is taken to cover 0.2 nm², to match the calculated one, to ignore its neighbours and to trap each molecule that strikes it while it's empty. Desorption follows from that by detailed balance. “At once” marks a constant over kT/h, about 10¹³ s⁻¹, where this theory fails and no spread is given. A reaction's rate is how fast an unreacted site is converted for good, if that were its only reaction. A product can fall back until its by-product leaves, or until a further step uses it up, which is assumed to take a second. Only the time that a site spends unreacted is counted, so a rate can exceed that step's. A layer's group that leaves as a molecule counts as lost only once it's in the gas. An H atom that splits off an arriving molecule on a metal is assumed not to return. The rate includes the wait for a molecule, so it can't exceed the collisions, and methods that all reach that limit may still differ on the barrier. Tunnelling, other conformers and a weakly bound molecule's free gliding are left out, so the spread isn't the whole error. These are single steps on an ideal face, and not rates of growth.", "celsius": [150, 250, 350], "pressures_Pa": {"precursor": 10, "inhibitor": 100, "co-reactant": 100}}, "surfaces": {"TiN(100)": {"is": "bare TiN(100)", "work_function_eV": {"r²SCAN+rVV10": 2.79}}, "SiO₂": {"is": "amorphous SiO₂ with 4.1 OH per nm²", "note": "This is one patch of 1.5 nm² of one glass, whose sites differ from each other and from other patches'. It has strained small rings, and hollows about 5 Å deep.", "slab's_band_edges_from_the_vacuum_eV": {"r²SCAN+rVV10": {"highest_filled": -8.15, "lowest_empty": -1.93}, "HSE06-D3(BJ)": {"highest_filled": -9.09, "lowest_empty": -1.75}}}}, "precursor_on_the_clean_surfaces": {"TiN(100)": {"cell": "1.16 nm², 104 atoms before the gas, 3×3 k-points and 510 eV", "doubts": ["Some of these results are doubtful; see the notes after them."], "whole_molecule": {"held_by": "1 bond between its Al and the face's N and 2 bonds between its H and the face's Ti", "shortest_distances_Å": {"its Al to the face's N": 1.99, "its H to the face's Ti": 1.93}, "its_most_stretched_bond": "Al–N, by 5%", "bader_charge_of_the_bound_molecule_e": 0.13, "binding_energy_eV": {"r²SCAN+rVV10": -2.12, "rev-vdW-DF2": -1.87, "optB88-vdW": -1.94, "spread": "0.25 eV (12%)"}, "vibrations": "calculated", "desorption": {"log10_prefactor_per_second_at_250_C": 17.8, "log10_rate_constant_per_second": {"r²SCAN+rVV10": [-6.0, -1.4, 1.7], "rev-vdW-DF2": [-2.9, 1.1, 3.7], "optB88-vdW": [-3.8, 0.3]}}}, "fastest_reaction_by_r²SCAN+rVV10_at_250_C": {"equation": "AlH₃(NMe₃) → AlH₃* + NMe₃*, and then C₃H₉N leaves to the gas", "doubts": ["Some of these results are doubtful; see the notes after them."], "sort": "scission of its Al–NMe₃ bond", "lengths_at_its_top_Å": {"Al–N, parting": 3.69}, "reaction_energy_with_the_by_product_in_the_gas_eV": {"r²SCAN+rVV10": -1.14, "rev-vdW-DF2": -0.99, "optB88-vdW": -1.0, "spread": "0.15 eV (13%)"}, "desorption_barrier_of_the_by_product_eV": {"r²SCAN+rVV10": 1.22, "rev-vdW-DF2": 1.06, "optB88-vdW": 1.19, "spread": "0.16 eV (13%)"}, "vibrations": "calculated", "log10_prefactor_per_second_at_250_C": 13.9, "notes_on_the_results": {"doubts": ["Another proposed path, which might be lower, came to nothing in DFT.", "Its saddle is very loose, or another motion's.", "Its by-product was taken away and the rest relaxed. A short scan of any bond that held it met nothing harder than the reaction itself, but no saddle was searched for, so the rate is an upper limit."]}}, "other_reactions": [{"equation": "AlH₃(NMe₃) → AlH₂(NMe₃)* + H*", "r²SCAN+rVV10": {"reaction_energy_eV": -1.22}, "notes_on_the_results": {"doubts": ["At 250 °C its product mostly falls back."]}}], "notes_on_the_results": {"doubts": ["The program warned of the electronic state or energy of the bound molecule (density in vacuum)."]}}, "SiO₂": {"cell": "1.45 nm², 101 atoms before the gas, 1×1 k-points and 540 eV", "whole_molecule": {"held_by": "2 dihydrogen bonds between its H and the face's H", "shortest_distances_Å": {"its H to the face's H": 1.48}, "bader_charge_of_the_bound_molecule_e": 0.13, "binding_energy_eV": {"r²SCAN+rVV10": -1.17, "rev-vdW-DF2": -1.14, "optB88-vdW": -1.37, "HSE06-D3(BJ)": -1.29, "ωB97M-V": -1.14, "spread": "0.23 eV (20%)"}, "vibrations": "calculated", "desorption": {"log10_prefactor_per_second_at_250_C": 16.8, "log10_rate_constant_per_second": {"r²SCAN+rVV10": [6.8, 8.4], "rev-vdW-DF2": [4.8, 7.1, 8.6], "optB88-vdW": [2.0, 4.9, 6.8], "HSE06-D3(BJ)": [3.0, 5.7, 7.4], "ωB97M-V": [4.8, 7.1, 8.6]}}}, "fastest_reaction_by_r²SCAN+rVV10_at_250_C": {"equation": "O–H* + AlH₃(NMe₃) → O–AlH₂(NMe₃)* + H₂", "sort": "exchange of its H with the face's O–H", "lengths_at_its_top_Å": {"O–H, parting": 1.19, "Al–H, parting": 1.77, "H–H, forming": 1.06, "Al–O, forming": 2.05}, "reaction_energy_with_the_by_product_in_the_gas_eV": {"r²SCAN+rVV10": -2.27, "rev-vdW-DF2": -2.23, "optB88-vdW": -2.45, "HSE06-D3(BJ)": -2.25, "ωB97M-V": -2.21, "spread": "0.24 eV (11%)"}, "desorption_barrier_of_the_by_product_eV": {"r²SCAN+rVV10": 0.07, "rev-vdW-DF2": 0.07, "optB88-vdW": 0.1, "HSE06-D3(BJ)": 0.09, "ωB97M-V": 0.08, "spread": "0.03 eV"}, "vibrations": "calculated", "log10_prefactor_per_second_at_250_C": 11.8}, "other_reactions": [{"equation": "AlH₃(NMe₃) → AlH₃* + NMe₃", "doubts": ["Some of these results are doubtful; see the notes after them."], "r²SCAN+rVV10": {"reaction_energy_with_the_by_product_in_the_gas_eV": 0.27}, "notes_on_the_results": {"doubts": ["Its saddle is very loose, or another motion's."]}}]}}, "inhibitor_on_the_clean_surfaces": {"TiN(100)": {"cell": "1.16 nm², 104 atoms before the gas, 3×3 k-points and 510 eV", "whole_molecule": {"held_by": "1 bond between its N and the face's Ti", "shortest_distances_Å": {"its N to the face's Ti": 2.37}, "bader_charge_of_the_bound_molecule_e": -0.05, "binding_energy_eV": {"r²SCAN+rVV10": -1.35, "rev-vdW-DF2": -1.16, "optB88-vdW": -1.31, "spread": "0.19 eV (14%)"}, "vibrations": "calculated", "desorption": {"log10_prefactor_per_second_at_250_C": 17.6, "log10_rate_constant_per_second": {"r²SCAN+rVV10": [2.8, 5.7, 7.6], "rev-vdW-DF2": [5.0, 7.5, 9.1], "optB88-vdW": [3.2, 6.0, 7.9], "spread": [2.2, 1.8, 1.5]}}}, "fastest_reaction_by_r²SCAN+rVV10_at_250_C": {"equation": "aniline → NHPh* + H*, by N–H scission, with the H going to the face's N", "doubts": ["Some of these results are doubtful; see the notes after them."], "sort": "scission of its N–H bond at the face's N", "lengths_at_its_top_Å": {"N–H, parting": 1.37, "H–N, forming": 1.25}, "bader_charge_of_the_gas's_atoms_at_its_end_e": -0.31, "reaction_energy_eV": {"r²SCAN+rVV10": -0.71, "rev-vdW-DF2": -0.42, "optB88-vdW": -0.57, "spread": "0.29 eV (41%)"}, "vibrations": "calculated and estimated", "log10_prefactor_per_second_at_250_C": 12.7, "notes_on_the_results": {"doubts": ["By r²SCAN+rVV10 at 250 °C its H could return within a second, so its rate holds only if that H is carried off."]}}, "other_reactions": [{"equation": "aniline → C₆H₆N* + H*, by C–H scission, on the face's metal atoms", "doubts": ["Some of these results are doubtful; see the notes after them."], "r²SCAN+rVV10": {"reaction_energy_eV": -0.55}, "notes_on_the_results": {"doubts": ["Its reaction energy is that of a lower form of the product, to which no way was calculated."]}}, {"equation": "aniline → C₆H₆N* + H*, by C–H scission, with the H going to the face's N", "r²SCAN+rVV10": {"reaction_energy_eV": -0.03}, "notes_on_the_results": {"doubts": ["At 250 °C its product mostly falls back."]}}]}, "SiO₂": {"cell": "1.45 nm², 101 atoms before the gas, 1×1 k-points and 540 eV", "whole_molecule": {"held_by": "1 hydrogen bond between its N and the face's H", "shortest_distances_Å": {"its N to the face's H": 1.73}, "bader_charge_of_the_bound_molecule_e": 0.11, "binding_energy_eV": {"r²SCAN+rVV10": -1.13, "rev-vdW-DF2": -1.03, "optB88-vdW": -1.3, "HSE06-D3(BJ)": -1.16, "ωB97M-V": -1.17, "spread": "0.27 eV (24%)"}, "vibrations": "calculated", "desorption": {"log10_prefactor_per_second_at_250_C": 17.4, "log10_rate_constant_per_second": {"r²SCAN+rVV10": [7.5, 9.0], "rev-vdW-DF2": [6.3, 8.5, 9.9], "optB88-vdW": [5.8, 7.7], "HSE06-D3(BJ)": [7.2, 8.8], "ωB97M-V": [7.1, 8.7]}}}, "fastest_reaction_by_r²SCAN+rVV10_at_250_C": {"equation": "OH* + aniline → NHPh* + H₂O", "doubts": ["Some of these results are doubtful; see the notes after them."], "sort": "condensation of its N–H with the face's O–H group", "lengths_at_its_top_Å": {"N–H, parting": 1.34, "O–H, parting": 1.34, "Si–N, forming": 1.85, "H–O, forming": 1.18}, "desorption_barrier_of_the_by_product_eV": {"r²SCAN+rVV10": 0.5, "rev-vdW-DF2": 0.38, "optB88-vdW": 0.46, "HSE06-D3(BJ)": 0.39, "ωB97M-V": 0.47, "spread": "0.12 eV (24%)"}, "vibrations": "calculated", "log10_prefactor_per_second_at_250_C": 11.8, "notes_on_the_results": {"doubts": ["An approximate top stands in for its transition state, so its rate is rough.", "Its top is a saddle that a separate search of ours found, and wasn't converged again here."]}}, "other_reactions": [{"equation": "aniline → NHPh* + H*, by N–H scission, opening one of the face's Si–O bonds", "r²SCAN+rVV10": {"reaction_energy_eV": -0.46}, "notes_on_the_results": {"doubts": ["At 250 °C its product mostly falls back."]}}]}}, "inhibitor_layers": {"TiN(100)": {"form": "a layer of C₆H₆N from aniline, held by N–Ti bonds (aniline → C₆H₆N* + ½ H₂)", "doubts": ["Some of these results are doubtful; see the notes after them."], "molecules_in_the_cell": 8, "height_Å": 6.5, "bonds_to_the_face": {"N–Ti": {"for_each_molecule": 1.0, "mean_Å": 1.97}}, "share_of_the_face_hidden_from_above": 0.92, "widest_opening_from_above_Å": 0.9, "widest_opening_with_one_missing_Å": 2.0, "energy_of_adding_the_first_eV": {"r²SCAN+rVV10": -1.27, "rev-vdW-DF2": -0.99, "optB88-vdW": -1.19, "spread": "0.28 eV (22%)"}, "loss_by_H₂": {"equation": "C₆H₆N* + H₂ → aniline + H*", "note": "In r²SCAN+rVV10 its top is crossed far faster than this, and the rate is set by the escape of what leaves.", "reaction_energy_with_the_by_product_adsorbed_eV": {"r²SCAN+rVV10": -0.02, "rev-vdW-DF2": 0.06, "optB88-vdW": 0.09, "spread": "0.11 eV"}, "reaction_energy_with_the_by_product_in_the_gas_eV": {"r²SCAN+rVV10": 1.66, "rev-vdW-DF2": 1.6, "optB88-vdW": 1.86, "spread": "0.26 eV (16%)"}, "vibrations": "calculated", "log10_rate_per_molecule_per_second": {"r²SCAN+rVV10": [-11.3, -7.4, -4.8], "rev-vdW-DF2": [-10.7, -6.9], "optB88-vdW": [-13.8, -9.4, -6.5]}}, "notes_on_the_results": {"doubts": ["The program warned of the cell with 4 molecules (density in vacuum).", "The program warned of the cell with 5 molecules (density in vacuum).", "The program warned of the cell with 6 molecules (density in vacuum).", "The program warned of the cell with 7 molecules (density in vacuum).", "The program warned of the cell with 8 molecules (density in vacuum).", "The program warned of the cell with 9 molecules (density in vacuum).", "The program warned of the layer with a hole (density in vacuum)."]}}, "SiO₂": {"form": "a layer of C₆H₆N from aniline, held by N–Si bonds, in place of some of the face's OH (aniline + OH* → C₆H₆N* + H₂O)", "molecules_in_the_cell": 5, "molecules_per_nm2": 3.4, "bonds_to_the_face": {"N–Si": {"mean_Å": 1.7}}, "hydrogen_bonds": {"the face's O–H to its N": {"for_each_molecule": 0.2, "mean_Å": 1.78}, "its N–H to the face's O": {"for_each_molecule": 0.2, "mean_Å": 2.17}}, "share_of_the_face_hidden_from_above": 0.81, "widest_opening_from_above_Å": 3.2, "widest_opening_with_one_missing_Å": 4.3, "energy_of_adding_the_first_eV": {"r²SCAN+rVV10": 0.11, "rev-vdW-DF2": 0.12, "optB88-vdW": -0.07, "HSE06-D3(BJ)": -0.05, "ωB97M-V": 0.0, "spread": "0.19 eV (173%)"}, "notes_on_the_results": {"doubts": ["By r²SCAN+rVV10 this form wouldn't be taken up in 100 s at 100 Pa and then stay for a second, between 100 and 300 °C, so the layer may not form.", "At 200 °C, with the inhibitor at 100 Pa and what it gives off at 0.1 Pa, this layer's free energy is about 0.4 eV a cell above that of a layer of 1 molecule, by r²SCAN+rVV10 and a lone molecule's thermal terms. So it would fill only with more of the inhibitor, or less of that gas."]}}}, "precursor_on_a_full_layer": {"TiN(100)": {"not_searched": ["The clean face's reaction AlH₃(NMe₃) → AlH₂(NMe₃)* + H* wasn't searched here."], "whole_molecule": {"held_by": "no bond or hydrogen bond, going by distances", "shortest_distances_Å": {"its Al to an inhibitor's H": 3.24}, "height_of_its_Al_above_the_undisturbed_layer's_highest_heavy_atom_Å": 3.8, "bader_charge_of_the_bound_molecule_e": 0.0, "binding_energy_eV": {"r²SCAN+rVV10": -0.34, "rev-vdW-DF2": -0.3, "optB88-vdW": -0.45, "spread": "0.15 eV (44%)"}, "vibrations": "estimated", "desorption": {"log10_rate_constant_per_second": {"r²SCAN+rVV10": ["at once", "at once", "at once"], "rev-vdW-DF2": ["at once", "at once", "at once"], "optB88-vdW": [12.4, "at once", "at once"]}}}, "fastest_reaction_by_r²SCAN+rVV10_at_250_C": {"equation": "[C₆H₅N]H* + AlH₃(NMe₃) → [C₆H₅N]AlH₂(NMe₃)* + H₂, where the inhibitor's group is in square brackets", "sort": "an attack at the inhibitor's own N–H", "lengths_at_its_top_Å": {"N–H, parting": 1.31, "Al–H, parting": 1.86, "H–H, forming": 1.03, "Al–N, forming": 1.94}, "reaction_energy_with_the_by_product_in_the_gas_eV": {"r²SCAN+rVV10": 0.6, "rev-vdW-DF2": 0.84, "optB88-vdW": 0.66, "spread": "0.24 eV (40%)"}, "desorption_barrier_of_the_by_product_eV": "The products lie under 0.1 eV higher apart than where the path ended, which may be a strained state.", "vibrations": "estimated", "log10_prefactor_per_second_at_250_C": 8.9}}, "SiO₂": "It wasn't calculated, since this layer isn't shown to stay at any of these temperatures, by any of the methods."}, "precursor_on_a_layer_with_one_molecule_missing": {"SiO₂": "It wasn't calculated, since this layer isn't shown to stay at any of these temperatures, by any of the methods."}}